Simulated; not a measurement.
{"formula": "Na4LaNp3Se8", "space_group": "R-3m", "property": "refractive index and optical absorption", "method": {"name": "r²SCAN+rVV10 by independent particles, moved to HSE06's gap, without excitons, local fields, phonons or spin–orbit coupling", "program": "dft", "known_error": "In our test on PbTe, whose gap spin–orbit coupling nearly closes, this method falsely made it a solar cell of 28% efficiency."}, "notes": ["Spin–orbit coupling, which is left out, splits a partly filled f shell, and may change the gap and this spectrum markedly.", "The onsets share the error of HSE06's gap. We have no test on such magnets, and in our tests on four magnetic dioxides of actinides HSE06 missed the measured gap by 0.3 eV on average.", "The remaining notes are on the crystal's structure and ground state.", "A partly filled 5f shell has several states in r²SCAN, and a calculation can end in one that is up to 0.1 eV per atom above the lowest, with another gap and another ranking of the magnetic orders.", "The ground state's moments on neptunium are the spins alone, without the orbital moments that spin–orbit coupling brings. The real moments on neptunium, and their order, may be quite different, or they may vanish.", "r²SCAN puts the filled 5f levels of neptunium too high and the empty ones too low, so the real gap may be much wider than r²SCAN's.", "The ground state's two gaps alone don't show whether spin–orbit coupling has inverted the bands.", "With spin–orbit coupling a gap in r²SCAN+rVV10 is usually too narrow, unless the bands are inverted, so it needn't be nearer the real one than the gap without.", "r²SCAN+rVV10 can choose the wrong magnetic order, or give one to a crystal that really has none."], "caution": "Some of these results are doubtful; see the notes after them.", "structure": {"cell": {"a": 8.541, "c": 20.499}, "sites": [["Na", "3a", 0, 0, 0], ["Na", "9e", 0.5, 0, 0], ["La", "3b", 0, 0, 0.5], ["Np", "9d", 0.5, 0, 0.5], ["Se", "6c", 0, 0, 0.2455], ["Se", "18h", 0.1644, 0.8356, 0.0866]], "relaxed_in": "r²SCAN+rVV10", "starting_structure": "a calculated one from the Alexandria database"}, "values": {"refractive_index_at_long_wavelengths": 2.48, "electronic_permittivity": 6.17, "refractive_index_at_589_nm": 2.99, "refractive_index_at_589_nm_by_polarisation": {"across c": 3.24, "along c": 2.44}, "birefringence_at_long_wavelengths": 0.332, "birefringence_at_589_nm": 0.802, "abbe_number": null, "onset_of_direct_absorption_at_1_per_μm_eV": 1.86, "onset_above_band_gap_eV": 0.19, "onset_of_direct_absorption_at_10_per_μm_eV": 2.25, "direct_absorption_at_589_nm_per_μm": 7.0, "efficiency_of_an_ideal_solar_cell_0.5_μm_thick_by_direct_absorption_percent": 24.5}, "ground_state": {"method": "r²SCAN+rVV10", "program": "dft", "energy_above_hull_meV_per_atom": 0, "magnetic_order": "ferromagnetic", "kind_of_order_is_decided_in_this_method": false}, "notes_on_the_results": {"notes": ["Spin–orbit coupling takes much of r²SCAN+rVV10's gap, so this spectrum, which lacks it, may be far from the real one.", "Every transition is moved up by 0.91 eV, which makes the least direct gap 1.66 eV, as in HSE06. That is also its band gap. The calculated cell is nearly 4 copies of a smaller one, whose bands it folds together, so the least direct gap here may be an indirect gap of that smaller cell.", "The transition across r²SCAN+rVV10's least direct gap, at Γ in this cell's folded zone, is weak: its Kane energy 2|p|²/m is 0.07 eV, as a mean over polarisations (0.10 across c and 0.01 along c). Several states lie at each end, and the Kane energy is summed over those at one end. The first transition at that point whose mean Kane energy is 1 eV or more lies 0.37 eV higher.", "Some polarisation reaches 1 per μm at 1.79 eV, and at 2.10 eV all of them do, a spread of 0.31 eV. By axis, it is first reached at 1.79 eV across c and 2.10 eV along c.", "Up to 9 eV, the mean ε₂, smoothed by 0.1 eV, has peaks of 4.8 at 2.5 eV, 2.9 at 3.1 eV, 6.8 at 5.4 eV and 8.8 at 7.8 eV.", "Light of 589 nm lies above the direct gap, so the index there is the real part of a complex one, which we haven't tested and which can change fast with the wavelength. The mean index doesn't rise from 656 nm to 486, where it is 2.87 and 2.37, so it has no Abbe number.", "Sunlight (AM1.5G) offers 23.6 mA/cm² above the band gap of 1.66 eV, of which a film 500 nm thick on a mirror, with no reflection at its front, absorbs 19.6. With only the radiative loss of a perfect absorber with that gap, a film's efficiency would be 24.5%. That is as uncertain as the absorption near the edge.", "The shift exceeds the gap that it corrects, so the strength of the absorption near the edge is uncertain. Where that absorption is strong, the index is uncertain too, even at long wavelengths. In a magnet one shift for all transitions is crude, and those within an ion's own shell, which colour many such crystals, are missing. With Np, spin–orbit coupling could lower the edge by anything from almost nothing to about 1.2 eV, and no value from this spectrum is corrected for that. If p, d or f levels of Np form a band edge, spin–orbit coupling mixes them, which can brighten a weak or forbidden transition, though not one that parity forbids, and can shrink the spread between polarisations. r²SCAN+rVV10 misplaces the f levels of La and Np, so the transitions from or to them are unreliable.", "The remaining notes are on the crystal's structure and ground state.", "The magnetic order is undecided, since the lowest states are too close to rank with confidence.", "The gap depends on the order: in r²SCAN+rVV10 and on the same k-points, another state, with opposed spins and no net moment, has a gap that is 0.16 eV wider."]}, "run_times": {"this_property": ["HSE06 single point with band energies, 2 runs (16 atoms, 16 k-points, bands at 2 k-points, spin-polarised): 8.2 to 33 min each on 16 vCPUs (Intel Xeon).", "PBEsol+U single point, 3 runs (16 atoms, 9 k-points, spin-polarised): 23 s to 3.7 min each on 4 vCPUs (Intel Xeon), summing to 6.5 min.", "PBEsol+U search for the lowest filling of the orbitals (16 atoms, 9 k-points, spin-polarised, light settings): 3.2 min on 4 vCPUs (Intel Xeon).", "r²SCAN+rVV10 single point with independent-particle optics, 2 runs (16 atoms, 98 k-points, spin-polarised): 2.5 min (1 k-point for the optics, 73 empty bands) and 12 min (126 empty bands, k·p interpolation between the k-points) on 16 vCPUs (Intel Xeon).", "Together these used 15 vCPU-hours."]}}